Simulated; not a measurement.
{"formula": "Cd2P6O17", "space_group": "P2_1/c", "property": "spin–orbit splittings at the band edges", "method": {"name": "r²SCAN with spin–orbit coupling", "program": "dft", "known_error": "In our tests on 11 semiconductors with no atom heavier than tellurium, r²SCAN's split-off energies were typically 5% under the measured ones (in Carrier and Wei, arXiv:cond-mat/0403409), while its gaps are usually too narrow, and its spin splittings have had only one test against measurement (Sakano et al., arXiv:1205.3005)."}, "notes": ["The bands, and so the gap, were made self-consistent with spin–orbit coupling, with no atom moved.", "The crystal has an inversion, which with time reversal keeps every level twofold, so no band's spins are split.", "Coordinates of k are in the reciprocal axes of the conventional cell.", "The remaining notes are on the crystal's structure and ground state.", "The gap in r²SCAN is typically 20 to 30% too narrow, by our tests."], "structure": {"cell": {"a": 5.518, "b": 18.145, "c": 7.64, "beta": 111.66}, "sites": [["Cd", "4e", 0.4042, 0.0722, 0.6421], ["P", "4e", 0.0064, 0.0299, 0.1948], ["P", "4e", 0.2123, 0.6773, 0.0269], ["P", "4e", 0.2354, 0.6689, 0.4216], ["O", "2a", 0, 0, 0], ["O", "4e", 0.0115, 0.1178, 0.1578], ["O", "4e", 0.0136, 0.1275, 0.5345], ["O", "4e", 0.1019, 0.7402, 0.4605], ["O", "4e", 0.2392, 0.5117, 0.279], ["O", "4e", 0.2654, 0.0113, 0.3423], ["O", "4e", 0.3228, 0.6875, 0.2538], ["O", "4e", 0.442, 0.6651, 0.9751], ["O", "4e", 0.4503, 0.6396, 0.5841]], "relaxed_in": "r²SCAN", "starting_structure": "a measured one from the Crystallography Open Database"}, "values": {"r²SCAN_gap_without_the_coupling_eV": 5.24, "r²SCAN_gap_with_the_coupling_eV": 5.23, "valence_top_at": "zone-boundary point k = (0, 0.5, 0.5)", "conduction_bottom_at": "Γ", "valence_spin_splitting_meV": 0, "valence_spin_splitting_coefficient_α_eV_Å": 0, "conduction_spin_splitting_meV": 0, "conduction_spin_splitting_coefficient_α_eV_Å": 0}, "ground_state": {"method": "r²SCAN", "program": "dft", "energy_above_hull_meV_per_atom": 2, "magnetic_order": "none"}, "notes_on_the_results": {"notes": ["Without the coupling, neither edge is a threefold level that lies clear of the other bands, so no split-off energy is given."]}, "run_times": {"this_property": ["r²SCAN+SOC single point with band energies (50 atoms, 16 k-points, with a search for the band edges over many further k-points): 51 s on 16 vCPUs (AMD EPYC)."]}}